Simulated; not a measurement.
{"formula": "La4Si2O7S3", "space_group": "I4_1/amd", "property": "Bader charges", "method": {"name": "r²SCAN, with Bader's analysis of the density", "program": "our DFT code", "known_error": "In our tests on over 100 crystals, our DFT code's and VASP's mean charges of an element differed by 0.01 e in the median, and by about 0.3 e at most, in perchlorates, where our DFT code's match a calculation with all the electrons."}, "notes": ["Sites are numbered by element in the order of the structure's list, and are given only where an element's atoms differ by 0.05 e or more.", "A Bader charge is not an oxidation state: in a salt it's usually smaller, and in an alloy it also counts how the atoms share the space.", "Our own script averages the atoms' charges, and gives any maximum of the density on a bond between two like atoms of a non-metal or metalloid to those atoms.", "The remaining notes are on the crystal's structure and ground state.", "The gap in r²SCAN is typically 20 to 30% too narrow, by our tests."], "values": {"mean_charges_e": {"La": 2.11, "Si": 3.31, "O": -1.59, "S": -1.3}, "charges_of_unlike_sites_e": {"O1": -1.7, "O2": -1.56, "O3": -1.58}, "mean_basin_volumes_Å3": {"La": 18.9, "Si": 2.8, "O": 14.2, "S": 28.7}}, "structure": {"origin_choice": 2, "cell": {"a": 12.159, "c": 14.443}, "sites": [["La", "16g", 0.1709, 0.4209, 0.875], ["La", "16h", 0, 0.0124, 0.3424], ["Si", "16h", 0, 0.1266, 0.0977], ["O", "8e", 0, 0.25, 0.1435], ["O", "16h", 0, 0.0264, 0.1742], ["O", "32i", 0.1164, 0.11, 0.044], ["S", "4a", 0, 0.75, 0.125], ["S", "4b", 0, 0.25, 0.375], ["S", "16f", 0.3506, 0, 0]], "relaxed_in": "r²SCAN", "starting_structure": "a measured one from the Crystallography Open Database"}, "ground_state": {"method": "r²SCAN", "program": "our DFT code", "energy_above_hull_meV_per_atom": 0, "magnetic_order": "none"}, "run_times": {"this_property": ["Our DFT code, r²SCAN single point with Bader charges (64 atoms, 45 k-points): 42 s on 16 vCPUs (AMD EPYC)."]}}